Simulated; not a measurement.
{"subject": "A step of wet etching: the Si–O bond of Si(OSiH₃)F₂–OSiH₃, attacked in water by H₃O⁺ (hydrolysis), with 1 further water molecule", "context": "The cluster is a free molecule that stands for one site of SiO₂, with no lattice to hold it. The etchant is met in acid baths. Clusters and etchants are crossed systematically, so this needn't be a workable etch, and one step's rate isn't a film's etch rate.", "cluster_smiles": "F[Si:1](F)(O[SiH3])[O:2][SiH3]", "etchant_smiles": "[OH3+:3]", "numbered_atoms": "1 is the centre, 2 leaves it, and 3 or an atom like it attacks. Protons on N, O, S and halogens are free to move, so the names are of the starting forms.", "total_charge": 1, "method": {"search": "A learned potential (OrbMol-v2), with a correction for the solvent that we fitted to DFT, searched at random for the complexes, intermediates and saddles, with protons passing directly or by way of the other molecules. It kept only paths on which the named etchant breaks the named bond, though a water may bind the centre too, and which leave the cluster's other bonds whole. So an attack by another of the molecules, on another bond or on a capping group may be faster. Most of that search ran on a quicker network that we taught to copy the potential, which then refined the lowest. All structures are closed shells, so no path by way of radicals, or of the solid's own electrons and holes, was searched.", "structures_and_vibrations": "B3LYP-D4 in PySCF, in a C-PCM continuum of water with SMD's radii (but at least 2 Å for metals), then converged the lowest candidates, followed each saddle downhill to both its ends by relaxations in short steps, and gave the vibrations, by differences of its forces. Its basis is def2-SVP on H to F, and def2-TZVP on heavier atoms without the main groups' f functions, with diffuse functions on N, chalcogens and halogens. Every structure, vibration and energy here is from DFT or beyond. ", "energies": "Final energies are single points by PySCF, in the def2-TZVPD basis with density fitting, in SMD's continuum of water at 25 °C, with SMD18's radii for Br and I and at least 2 Å for each metal. Elements past Kr have def2's scalar-relativistic core potentials, and there is no other relativity, no spin–orbit coupling and no counterpoise correction. The second continuum is C-PCM, with 1.2 times the van der Waals radii (1.32 Å for H, and at least 2.4 Å for metals) and no surface tensions. The values in a vacuum are on the same structures. There most ions with two or more negative charges don't bind their last electrons, which only the basis holds in. CCSD(T) is a composite estimate of its basis limit in a vacuum, with ωB97M-V's solvation energy added: Hartree–Fock in quadruple zeta, MP2's correlation extrapolated from triple and quadruple zeta (both by PySCF), and Psi4's DLPNO-CCSD(T) less its local MP2 in triple zeta, with its normal cut-offs, but for a tight one on pairs and looser ones on triples. The bases are jun-cc-pV(n+d)Z for H, B to F and Al to Cl, cc-pwCVnZ for the d block, and aug-cc-pwCVnZ less its highest diffuse shell for the heavier p block, with core potentials from Cu on. The d block's outer cores and the heavier p block's d shells are correlated, and other cores are frozen. On 14 small reactions of ours, the local approximation was 0.014 eV (0.6% of their mean size) from canonical CCSD(T) on average, and at most 0.04 eV (3%), and bound every complex a little too weakly.", "charges_and_bond_orders": "Charges, Wiberg's bond orders (both in intrinsic atomic orbitals) and frontier levels are ωB97M-V's in SMD. Atoms are numbered by their lines in that point's own structure, and angles are in degrees.", "free_energies": "A free energy adds to each method's energy the zero-point and thermal terms of a rigid rotor and harmonic oscillator, with Grimme's free-rotor entropy for soft modes, at 1 mol/L. Each state is the lowest arrangement that was found for it, with no symmetry number or entropy of conformers, so values are for one bond. Changes of conformer and of hydrogen bonds, the moves of protons away from an intermediate's centre or within the reactants' and products' complexes, and a metal's uptake of water are all taken to be fast.", "barriers_and_rates": "The barrier is the largest rise in free energy along the path, from the separate reactants, their complex, or any intermediate that is reached before that rise's top. B3LYP-D4, with estimated thermal terms, judges which minima off the path are so reached. But where such a minimum seemed deep enough to raise the barrier, and its way in lay within about 30 kJ/mol of that top, ωB97M-V at 25 °C settles it for all methods. Every method's barrier is along the path that is lowest by ωB97M-V, which needn't be its own lowest. Rates are Eyring's, with no tunnelling or recrossing. The continuum is that of pure water at 25 °C at every temperature, which is a rough stand-in for a hot or concentrated bath, and its own entropy is counted in the energy. Bringing molecules together costs a gas's entropy here, so a barrier from the separate reactants probably grows too fast with temperature, by roughly 15 kJ/mol in 100 K, and these rates give no reliable activation energy."}, "known_errors": "These calculations missed their check against measurements, in every method. On 31 measured rates of molecules in water, ωB97M-V's barriers are 13 kJ/mol (17%) off on average, which is over a hundredfold in rate. It orders 49 of 53 clearly different pairs of molecules' rates rightly, but its differences are about as far off as the measured ones are large. Against 19 etch rates of Si, Ge and their compounds, each taken as one site's barrier, it's 27 kJ/mol (30%) off, and orders only 16 of 21 clear pairs rightly, so it doesn't predict selectivities. Its 22 activation energies are 30 kJ/mol (51%) too low on average. No molecule tested an oxidation, fluoride's attack on Si, or any bond of Si or Ge but Si–O, and nothing tested HfO₂, ZrO₂, a low-k film or any III–V compound but AlN. For Si–O bonds, ωB97M-V's barriers are 13 kJ/mol (19%) too high on average for four methylsiloxanes with H₃O⁺ and OH⁻, but 30 (30%) too low against six etch rates of silica. The continuum alone hydrates a small ion too weakly, so with few waters the separate reactants lie too high, by tens of kJ/mol where there are none, and the levels above them are too low. The barrier can still be much higher, with so little water to carry a proton or hydrate the group that leaves. Water's own path also runs in such a bath, so a barrier above water's doesn't mean that this etchant slows the step. In our own tests, three new searches in place of the one, with an earlier and less thorough way of following them up, moved 102 barriers by 4 kJ/mol (6%) on average, 13 of them by over 10, and by at most 26. Converging and vibrating the structures again in a triple-zeta basis on every atom moved 21 smaller cases' barriers by 1.2 kJ/mol (1.4%) on average, and by at most 4. The forces leave out the grid's response. Adding it, on a finer grid, moved 34 structures' free energies by 0.3 kJ/mol on average (0.4% of a typical barrier), and by at most 3.", "separate_reactants": {"about": "The zero of every level is the cluster alone at 1 mol/L, and the etchant together with its waters at 1 mol/L, each in the continuum.", "cluster": {"centre": "Si2", "centre's_charge": 2.09, "centre's_neighbours": [{"atoms": "Si2–O6", "group": "O(Si), which leaves", "length_ang": 1.59, "bond_order": 0.78, "charge": -1.02, "hydrogen_bonds_accepted": 0}, {"atoms": "Si2–F1", "group": "F", "length_ang": 1.597, "bond_order": 0.64, "charge": -0.58, "hydrogen_bonds_accepted": 0, "angle_from_the_leaving_atom": 109}, {"atoms": "Si2–F3", "group": "F", "length_ang": 1.596, "bond_order": 0.64, "charge": -0.58, "hydrogen_bonds_accepted": 0, "angle_from_the_leaving_atom": 109}, {"atoms": "Si2–O4", "group": "O(Si)", "length_ang": 1.589, "bond_order": 0.78, "charge": -1.02, "hydrogen_bonds_accepted": 0, "angle_from_the_leaving_atom": 115}], "highest_filled_eV": -11.351, "lowest_empty_eV": 0.655, "imaginary_modes_counted_as_real_per_cm": ["36i"]}, "etchant_with_its_waters": {"molecules": "H₃O⁺ + H₂O", "highest_filled_eV": -13.067}}, "mechanism": "associative: the centre takes a new group, and the bond breaks afterwards", "lowest_path_found": [{"point": "the reactants' complex", "molecules": "Si₃H₆O₂F₂ + H₃O⁺ + H₂O", "free_energy_at_25_C_kJ_per_mol": {"ωB97M-V": 40.1, "PBE0-D3(BJ)": 39.8, "r²SCAN-D4": 40.4, "LC-ωPBE-D3(BJ)": 39.8, "CCSD(T)": 42.6, "ωB97M-V in C-PCM": 48.4}, "energy_without_thermal_terms_by_ωB97M-V_kJ_per_mol": -18.1, "centre": "Si2", "centre's_charge": 2.07, "centre's_neighbours": [{"atoms": "Si2–O6", "group": "O(Si), which leaves", "length_ang": 1.591, "bond_order": 0.77, "charge": -1.02, "hydrogen_bonds_accepted": 0}, {"atoms": "Si2–F1", "group": "F", "length_ang": 1.598, "bond_order": 0.64, "charge": -0.58, "hydrogen_bonds_accepted": 0, "angle_from_the_leaving_atom": 108}, {"atoms": "Si2–F3", "group": "F", "length_ang": 1.596, "bond_order": 0.64, "charge": -0.57, "hydrogen_bonds_accepted": 0, "angle_from_the_leaving_atom": 110}, {"atoms": "Si2–O4", "group": "O(Si)", "length_ang": 1.59, "bond_order": 0.78, "charge": -1.02, "hydrogen_bonds_accepted": 0, "angle_from_the_leaving_atom": 116}]}, {"point": "saddle 1", "what": "Between the two ends of its descents, Si2–O9 forms.", "unstable_mode_per_cm": "117i", "that_mode_mostly_changes": ["Si2–O9"], "free_energy_at_25_C_kJ_per_mol": {"ωB97M-V": 83.2, "PBE0-D3(BJ)": 91.8, "r²SCAN-D4": 89.9, "LC-ωPBE-D3(BJ)": 89.7, "CCSD(T)": 87.3, "ωB97M-V in C-PCM": 88.5}, "energy_without_thermal_terms_by_ωB97M-V_kJ_per_mol": 17.3, "note": "By ωB97M-V, with the thermal terms, it lies under a neighbouring minimum, and so is no barrier from that side.", "centre": "Si2", "centre's_charge": 2.02, "centre's_neighbours": [{"atoms": "Si2–O6", "group": "O(Si), which leaves", "length_ang": 1.605, "bond_order": 0.76, "charge": -1.02, "hydrogen_bonds_accepted": 0}, {"atoms": "Si2–F1", "group": "F", "length_ang": 1.631, "bond_order": 0.59, "charge": -0.6, "hydrogen_bonds_accepted": 0, "angle_from_the_leaving_atom": 102}, {"atoms": "Si2–F3", "group": "F", "length_ang": 1.601, "bond_order": 0.64, "charge": -0.57, "hydrogen_bonds_accepted": 0, "angle_from_the_leaving_atom": 118}, {"atoms": "Si2–O4", "group": "O(Si)", "length_ang": 1.645, "bond_order": 0.69, "charge": -0.98, "hydrogen_bonds_accepted": 1, "angle_from_the_leaving_atom": 119}, {"atoms": "Si2–O9", "group": "OH₂", "length_ang": 2.262, "bond_order": 0.21, "charge": -0.7, "hydrogen_bonds_accepted": 0, "angle_from_the_leaving_atom": 81}], "other_imaginary_modes_counted_as_real_per_cm": ["25i"]}, {"point": "intermediate 1", "what": "an adduct", "molecules": "Si₃H₈O₃F₂ + H₃O⁺", "free_energy_at_25_C_kJ_per_mol": {"ωB97M-V": 83.6, "PBE0-D3(BJ)": 91.4, "r²SCAN-D4": 89.1, "LC-ωPBE-D3(BJ)": 88.5, "CCSD(T)": 88.0, "ωB97M-V in C-PCM": 89.9}, "energy_without_thermal_terms_by_ωB97M-V_kJ_per_mol": 13.9, "centre": "Si2", "centre's_charge": 2.01, "centre's_neighbours": [{"atoms": "Si2–O6", "group": "O(Si), which leaves", "length_ang": 1.617, "bond_order": 0.74, "charge": -1.02, "hydrogen_bonds_accepted": 0}, {"atoms": "Si2–F1", "group": "F", "length_ang": 1.648, "bond_order": 0.57, "charge": -0.61, "hydrogen_bonds_accepted": 0, "angle_from_the_leaving_atom": 99}, {"atoms": "Si2–F3", "group": "F", "length_ang": 1.61, "bond_order": 0.63, "charge": -0.57, "hydrogen_bonds_accepted": 0, "angle_from_the_leaving_atom": 121}, {"atoms": "Si2–O4", "group": "O(Si)", "length_ang": 1.657, "bond_order": 0.67, "charge": -0.97, "hydrogen_bonds_accepted": 1, "angle_from_the_leaving_atom": 120}, {"atoms": "Si2–O9", "group": "OH₂", "length_ang": 2.066, "bond_order": 0.29, "charge": -0.68, "hydrogen_bonds_accepted": 0, "angle_from_the_leaving_atom": 83}]}, {"point": "saddle 2", "what": "Between the two ends of its descents, H18 moves from O8 to O6.", "unstable_mode_per_cm": "343i", "that_mode_mostly_changes": ["O8–H18", "O6–H18"], "free_energy_at_25_C_kJ_per_mol": {"ωB97M-V": 105.3, "PBE0-D3(BJ)": 108.0, "r²SCAN-D4": 104.9, "LC-ωPBE-D3(BJ)": 104.3, "CCSD(T)": 111.1, "ωB97M-V in C-PCM": 112.9}, "energy_without_thermal_terms_by_ωB97M-V_kJ_per_mol": 43.9, "centre": "Si2", "centre's_charge": 2.02, "centre's_neighbours": [{"atoms": "Si2–O6", "group": "OH(Si), which leaves", "length_ang": 1.79, "bond_order": 0.49, "charge": -0.9, "hydrogen_bonds_accepted": 0}, {"atoms": "Si2–F1", "group": "F", "length_ang": 1.651, "bond_order": 0.57, "charge": -0.61, "hydrogen_bonds_accepted": 0, "angle_from_the_leaving_atom": 166}, {"atoms": "Si2–F3", "group": "F", "length_ang": 1.625, "bond_order": 0.61, "charge": -0.57, "hydrogen_bonds_accepted": 0, "angle_from_the_leaving_atom": 88}, {"atoms": "Si2–O4", "group": "O(Si)", "length_ang": 1.612, "bond_order": 0.75, "charge": -1.01, "hydrogen_bonds_accepted": 0, "angle_from_the_leaving_atom": 96}, {"atoms": "Si2–O9", "group": "OH₂", "length_ang": 1.791, "bond_order": 0.48, "charge": -0.65, "hydrogen_bonds_accepted": 0, "angle_from_the_leaving_atom": 84}], "other_changing_bonds": [{"atoms": "O6–H18", "length_ang": 1.178, "bond_order": 0.44}, {"atoms": "O8–H18", "length_ang": 1.241, "bond_order": 0.38}]}, {"point": "intermediate 2", "what": "an adduct", "molecules": "Si₃H₉O₃F₂⁺ + H₂O", "free_energy_at_25_C_kJ_per_mol": {"ωB97M-V": 87.8, "PBE0-D3(BJ)": 92.3, "r²SCAN-D4": 92.7, "LC-ωPBE-D3(BJ)": 89.4, "CCSD(T)": 91.2, "ωB97M-V in C-PCM": 81.4}, "energy_without_thermal_terms_by_ωB97M-V_kJ_per_mol": 24.2, "note": "It's the same molecule as intermediate 3, but for its conformer and any protons away from the centre, with a like group named as the one that leaves. So no saddle need be crossed between them.", "centre": "Si2", "centre's_charge": 2.03, "centre's_neighbours": [{"atoms": "Si2–O6", "group": "OH(Si), which leaves", "length_ang": 1.881, "bond_order": 0.41, "charge": -0.8, "hydrogen_bonds_accepted": 0}, {"atoms": "Si2–F1", "group": "F", "length_ang": 1.606, "bond_order": 0.64, "charge": -0.57, "hydrogen_bonds_accepted": 0, "angle_from_the_leaving_atom": 89}, {"atoms": "Si2–F3", "group": "F", "length_ang": 1.605, "bond_order": 0.63, "charge": -0.57, "hydrogen_bonds_accepted": 0, "angle_from_the_leaving_atom": 88}, {"atoms": "Si2–O4", "group": "O(Si)", "length_ang": 1.611, "bond_order": 0.73, "charge": -1.02, "hydrogen_bonds_accepted": 0, "angle_from_the_leaving_atom": 87}, {"atoms": "Si2–O8", "group": "OH₂", "length_ang": 1.802, "bond_order": 0.49, "charge": -0.7, "hydrogen_bonds_accepted": 0, "angle_from_the_leaving_atom": 178}], "imaginary_modes_counted_as_real_per_cm": ["22i"]}, {"point": "intermediate 3", "what": "an adduct", "molecules": "Si₃H₉O₃F₂⁺ + H₂O", "free_energy_at_25_C_kJ_per_mol": {"ωB97M-V": 88.5, "PBE0-D3(BJ)": 92.5, "r²SCAN-D4": 93.3, "LC-ωPBE-D3(BJ)": 89.8, "CCSD(T)": 92.2, "ωB97M-V in C-PCM": 84.3}, "energy_without_thermal_terms_by_ωB97M-V_kJ_per_mol": 22.9, "note": "It's the same molecule as intermediate 2, but for its conformer and any protons away from the centre, with a like group named as the one that leaves. So no saddle need be crossed between them.", "centre": "Si2", "centre's_charge": 2.03, "centre's_neighbours": [{"atoms": "Si2–O6", "group": "O(Si), which leaves", "length_ang": 1.611, "bond_order": 0.73, "charge": -1.02, "hydrogen_bonds_accepted": 0}, {"atoms": "Si2–F1", "group": "F", "length_ang": 1.606, "bond_order": 0.63, "charge": -0.57, "hydrogen_bonds_accepted": 0, "angle_from_the_leaving_atom": 120}, {"atoms": "Si2–F3", "group": "F", "length_ang": 1.606, "bond_order": 0.63, "charge": -0.57, "hydrogen_bonds_accepted": 0, "angle_from_the_leaving_atom": 125}, {"atoms": "Si2–O4", "group": "OH(Si)", "length_ang": 1.883, "bond_order": 0.41, "charge": -0.8, "hydrogen_bonds_accepted": 0, "angle_from_the_leaving_atom": 87}, {"atoms": "Si2–O8", "group": "OH₂", "length_ang": 1.8, "bond_order": 0.49, "charge": -0.7, "hydrogen_bonds_accepted": 0, "angle_from_the_leaving_atom": 94}]}, {"point": "saddle 3", "what": "Between the two ends of its descents, H18 moves from O8 to O9.", "unstable_mode_per_cm": "100i", "that_mode_mostly_changes": ["O9–H18", "O8–H18"], "free_energy_at_25_C_kJ_per_mol": {"ωB97M-V": 100.1, "PBE0-D3(BJ)": 104.6, "r²SCAN-D4": 102.0, "LC-ωPBE-D3(BJ)": 102.4, "CCSD(T)": 104.5, "ωB97M-V in C-PCM": 100.2}, "energy_without_thermal_terms_by_ωB97M-V_kJ_per_mol": 36.4, "centre": "Si2", "centre's_charge": 2.02, "centre's_neighbours": [{"atoms": "Si2–O6", "group": "O(Si), which leaves", "length_ang": 1.612, "bond_order": 0.75, "charge": -1.02, "hydrogen_bonds_accepted": 0}, {"atoms": "Si2–F1", "group": "F", "length_ang": 1.616, "bond_order": 0.62, "charge": -0.56, "hydrogen_bonds_accepted": 0, "angle_from_the_leaving_atom": 118}, {"atoms": "Si2–F3", "group": "F", "length_ang": 1.649, "bond_order": 0.57, "charge": -0.61, "hydrogen_bonds_accepted": 0, "angle_from_the_leaving_atom": 99}, {"atoms": "Si2–O4", "group": "OH(Si)", "length_ang": 1.909, "bond_order": 0.39, "charge": -0.81, "hydrogen_bonds_accepted": 0, "angle_from_the_leaving_atom": 90}, {"atoms": "Si2–O8", "group": "OH₂", "length_ang": 1.723, "bond_order": 0.57, "charge": -0.71, "hydrogen_bonds_accepted": 0, "angle_from_the_leaving_atom": 118}], "other_changing_bonds": [{"atoms": "O8–H18", "length_ang": 1.094, "bond_order": 0.53}, {"atoms": "O9–H18", "length_ang": 1.355, "bond_order": 0.29}], "other_imaginary_modes_counted_as_real_per_cm": ["7i"]}, {"point": "intermediate 4", "what": "an adduct", "molecules": "Si₃H₈O₃F₂ + H₃O⁺", "free_energy_at_25_C_kJ_per_mol": {"ωB97M-V": 86.4, "PBE0-D3(BJ)": 91.8, "r²SCAN-D4": 90.9, "LC-ωPBE-D3(BJ)": 88.0, "CCSD(T)": 92.0, "ωB97M-V in C-PCM": 91.2}, "energy_without_thermal_terms_by_ωB97M-V_kJ_per_mol": 17.5, "note": "It's the same molecule as intermediate 5, but for its conformer and any protons away from the centre, with a like group named as the one that leaves. So no saddle need be crossed between them.", "centre": "Si2", "centre's_charge": 2.01, "centre's_neighbours": [{"atoms": "Si2–O6", "group": "O(Si), which leaves", "length_ang": 1.629, "bond_order": 0.7, "charge": -1.01, "hydrogen_bonds_accepted": 0}, {"atoms": "Si2–F1", "group": "F", "length_ang": 1.614, "bond_order": 0.62, "charge": -0.58, "hydrogen_bonds_accepted": 0, "angle_from_the_leaving_atom": 119}, {"atoms": "Si2–F3", "group": "F", "length_ang": 1.658, "bond_order": 0.56, "charge": -0.61, "hydrogen_bonds_accepted": 0, "angle_from_the_leaving_atom": 97}, {"atoms": "Si2–O4", "group": "OH(Si)", "length_ang": 1.942, "bond_order": 0.35, "charge": -0.81, "hydrogen_bonds_accepted": 0, "angle_from_the_leaving_atom": 84}, {"atoms": "Si2–O8", "group": "OH", "length_ang": 1.671, "bond_order": 0.67, "charge": -0.82, "hydrogen_bonds_accepted": 1, "angle_from_the_leaving_atom": 122}], "imaginary_modes_counted_as_real_per_cm": ["85i"]}, {"point": "intermediate 5", "what": "an adduct", "molecules": "Si₃H₈O₃F₂ + H₃O⁺", "free_energy_at_25_C_kJ_per_mol": {"ωB97M-V": 85.4, "PBE0-D3(BJ)": 90.8, "r²SCAN-D4": 89.9, "LC-ωPBE-D3(BJ)": 87.1, "CCSD(T)": 91.0, "ωB97M-V in C-PCM": 90.2}, "energy_without_thermal_terms_by_ωB97M-V_kJ_per_mol": 17.5, "note": "It's the same molecule as intermediate 4, but for its conformer and any protons away from the centre, with a like group named as the one that leaves. So no saddle need be crossed between them.", "centre": "Si2", "centre's_charge": 2.01, "centre's_neighbours": [{"atoms": "Si2–O6", "group": "OH(Si), which leaves", "length_ang": 1.943, "bond_order": 0.35, "charge": -0.81, "hydrogen_bonds_accepted": 0}, {"atoms": "Si2–F1", "group": "F", "length_ang": 1.614, "bond_order": 0.63, "charge": -0.58, "hydrogen_bonds_accepted": 0, "angle_from_the_leaving_atom": 86}, {"atoms": "Si2–F3", "group": "F", "length_ang": 1.658, "bond_order": 0.56, "charge": -0.61, "hydrogen_bonds_accepted": 0, "angle_from_the_leaving_atom": 179}, {"atoms": "Si2–O4", "group": "O(Si)", "length_ang": 1.629, "bond_order": 0.71, "charge": -1.01, "hydrogen_bonds_accepted": 0, "angle_from_the_leaving_atom": 84}, {"atoms": "Si2–O9", "group": "OH", "length_ang": 1.671, "bond_order": 0.67, "charge": -0.82, "hydrogen_bonds_accepted": 1, "angle_from_the_leaving_atom": 85}]}, {"point": "saddle 4", "what": "Between the two ends of its descents, Si2–O6 breaks.", "unstable_mode_per_cm": "143i", "that_mode_mostly_changes": ["Si2–O6"], "free_energy_at_25_C_kJ_per_mol": {"ωB97M-V": 85.7, "PBE0-D3(BJ)": 92.2, "r²SCAN-D4": 90.9, "LC-ωPBE-D3(BJ)": 90.4, "CCSD(T)": 90.3, "ωB97M-V in C-PCM": 88.9}, "energy_without_thermal_terms_by_ωB97M-V_kJ_per_mol": 20.4, "centre": "Si2", "centre's_charge": 2.03, "centre's_neighbours": [{"atoms": "Si2–O6", "group": "OH(Si), which leaves", "length_ang": 2.223, "bond_order": 0.22, "charge": -0.84, "hydrogen_bonds_accepted": 0}, {"atoms": "Si2–F1", "group": "F", "length_ang": 1.628, "bond_order": 0.59, "charge": -0.6, "hydrogen_bonds_accepted": 0, "angle_from_the_leaving_atom": 177}, {"atoms": "Si2–F3", "group": "F", "length_ang": 1.601, "bond_order": 0.64, "charge": -0.57, "hydrogen_bonds_accepted": 0, "angle_from_the_leaving_atom": 81}, {"atoms": "Si2–O4", "group": "O(Si)", "length_ang": 1.61, "bond_order": 0.74, "charge": -1.01, "hydrogen_bonds_accepted": 0, "angle_from_the_leaving_atom": 81}, {"atoms": "Si2–O9", "group": "OH", "length_ang": 1.65, "bond_order": 0.7, "charge": -0.82, "hydrogen_bonds_accepted": 1, "angle_from_the_leaving_atom": 82}]}, {"point": "the products' complex", "molecules": "Si₂H₄O₂F₂ + SiH₄O + H₃O⁺", "free_energy_at_25_C_kJ_per_mol": {"ωB97M-V": 61.1, "PBE0-D3(BJ)": 59.8, "r²SCAN-D4": 63.4, "LC-ωPBE-D3(BJ)": 61.6, "CCSD(T)": 62.8, "ωB97M-V in C-PCM": 64.7}, "energy_without_thermal_terms_by_ωB97M-V_kJ_per_mol": -4.1, "centre": "Si2", "centre's_charge": 2.09, "centre's_neighbours": [{"atoms": "Si2–O6", "group": "OH(Si), which leaves", "length_ang": 4.148, "bond_order": 0, "charge": -0.84, "hydrogen_bonds_accepted": 1}, {"atoms": "Si2–F1", "group": "F", "length_ang": 1.593, "bond_order": 0.66, "charge": -0.57, "hydrogen_bonds_accepted": 0}, {"atoms": "Si2–F3", "group": "F", "length_ang": 1.59, "bond_order": 0.66, "charge": -0.57, "hydrogen_bonds_accepted": 0}, {"atoms": "Si2–O4", "group": "O(Si)", "length_ang": 1.582, "bond_order": 0.79, "charge": -1.01, "hydrogen_bonds_accepted": 0}, {"atoms": "Si2–O9", "group": "OH", "length_ang": 1.624, "bond_order": 0.74, "charge": -0.86, "hydrogen_bonds_accepted": 1}]}], "barrier": {"at_25_C_kJ_per_mol": {"ωB97M-V": 105.3, "PBE0-D3(BJ)": 108.0, "r²SCAN-D4": 104.9, "LC-ωPBE-D3(BJ)": 104.3, "CCSD(T)": 111.1, "ωB97M-V in C-PCM": 112.9}, "range_over_the_methods_kJ_per_mol": 8.6, "that_range_as_percent_of_ωB97M-V's_barrier": 8, "by_ωB97M-V_it_runs": "from the separate reactants to saddle 2", "its_parts_by_ωB97M-V_kJ_per_mol": {"energy_in_a_vacuum": 48.9, "the_continuum": -5.1, "zero_point_energy": 9.9, "thermal_enthalpy": -3.1, "minus_T_times_entropy": 54.7}, "the_same_rise_by_the_structures'_B3LYP-D4_kJ_per_mol": 114.8}, "rates": [{"celsius": 25, "barrier_by_ωB97M-V_kJ_per_mol": 105.3, "log10_of_the_rate_per_second_with_1_mol_per_L_of_etchant": {"ωB97M-V": -5.7, "PBE0-D3(BJ)": -6.1, "r²SCAN-D4": -5.6, "LC-ωPBE-D3(BJ)": -5.5, "CCSD(T)": -6.7, "ωB97M-V in C-PCM": -7.0}, "log10_of_the_dilute_rate_constant_from_the_separate_reactants_by_ωB97M-V_L_per_mol_s": -5.7}, {"celsius": 80, "barrier_by_ωB97M-V_kJ_per_mol": 115.2, "log10_of_the_rate_per_second_with_1_mol_per_L_of_etchant": {"ωB97M-V": -4.2, "PBE0-D3(BJ)": -4.6, "r²SCAN-D4": -4.1, "LC-ωPBE-D3(BJ)": -4.0, "CCSD(T)": -5.0, "ωB97M-V in C-PCM": -5.3}}, {"celsius": 160, "barrier_by_ωB97M-V_kJ_per_mol": 129.2, "log10_of_the_rate_per_second_with_1_mol_per_L_of_etchant": {"ωB97M-V": -2.6, "PBE0-D3(BJ)": -2.9, "r²SCAN-D4": -2.6, "LC-ωPBE-D3(BJ)": -2.5, "CCSD(T)": -3.3, "ωB97M-V in C-PCM": -3.5}}], "another_path": {"mechanism": "associative: the centre takes a new group, and the bond breaks afterwards", "points": ["the reactants' complex", "saddle 1", "intermediate 1", {"point": "saddle 5", "what": "Between the two ends of its descents, H17 moves from O9 to O4.", "unstable_mode_per_cm": "191i", "that_mode_mostly_changes": ["O9–H17", "O4–H17"], "free_energy_at_25_C_kJ_per_mol": {"ωB97M-V": 108.2, "PBE0-D3(BJ)": 113.0, "r²SCAN-D4": 110.2, "LC-ωPBE-D3(BJ)": 109.9, "CCSD(T)": 111.8, "ωB97M-V in C-PCM": 110.3}, "energy_without_thermal_terms_by_ωB97M-V_kJ_per_mol": 44.7, "centre": "Si2", "centre's_charge": 2.02, "centre's_neighbours": [{"atoms": "Si2–O6", "group": "O(Si), which leaves", "length_ang": 1.613, "bond_order": 0.75, "charge": -1.02, "hydrogen_bonds_accepted": 0}, {"atoms": "Si2–F1", "group": "F", "length_ang": 1.621, "bond_order": 0.62, "charge": -0.57, "hydrogen_bonds_accepted": 0, "angle_from_the_leaving_atom": 119}, {"atoms": "Si2–F3", "group": "F", "length_ang": 1.652, "bond_order": 0.57, "charge": -0.6, "hydrogen_bonds_accepted": 0, "angle_from_the_leaving_atom": 99}, {"atoms": "Si2–O4", "group": "OH(Si)", "length_ang": 1.805, "bond_order": 0.47, "charge": -0.85, "hydrogen_bonds_accepted": 0, "angle_from_the_leaving_atom": 94}, {"atoms": "Si2–O8", "group": "OH₂", "length_ang": 1.786, "bond_order": 0.49, "charge": -0.65, "hydrogen_bonds_accepted": 0, "angle_from_the_leaving_atom": 116}], "other_changing_bonds": [{"atoms": "O4–H17", "length_ang": 1.078, "bond_order": 0.56}, {"atoms": "O9–H17", "length_ang": 1.389, "bond_order": 0.26}], "other_imaginary_modes_counted_as_real_per_cm": ["15i"]}, "intermediate 3", "saddle 3", "intermediate 4", "intermediate 5", "saddle 4", "the products' complex"], "barrier_at_25_C_kJ_per_mol": {"ωB97M-V": 108.2, "PBE0-D3(BJ)": 113.0, "r²SCAN-D4": 110.2, "LC-ωPBE-D3(BJ)": 109.9, "CCSD(T)": 111.8, "ωB97M-V in C-PCM": 110.3}}, "net_reaction": {"about": "That bond's reaction with the neutral reagent, between separate molecules in the continuum with no explicit water, each at 1 mol/L but for water, which is pure. Against eight measured equilibria, ωB97M-V's net reactions are 28 kJ/mol (109%) too favourable for the four in which HF replaces a borate's OH, and 6 (47%) off on average for the rest.", "smiles": "F[Si](F)(O[SiH3])O[SiH3] + O >> O[SiH3] + O[Si](F)(F)O[SiH3]", "free_energy_at_25_C_kJ_per_mol": {"ωB97M-V": 6.5, "PBE0-D3(BJ)": 7.6, "r²SCAN-D4": 5.5, "LC-ωPBE-D3(BJ)": 9.4, "CCSD(T)": 9.1, "ωB97M-V in C-PCM": 7.0}, "energy_without_thermal_terms_by_ωB97M-V_kJ_per_mol": 17.1}, "other_saddles_or_held_points": {"about": "These are the structures' own B3LYP-D4 energies, with no thermal terms, above the reactants' complex. None is on the paths above.", "list": [{"between": ["the products' complex", "intermediate 1"], "is_a_saddle": true, "energy_kJ_per_mol": 71.5, "changing_bonds_ang": ["Si–O 1.79", "Si–O 1.82", "O–H 1.04", "O–H 1.50", "O–H 1.69"]}, {"between": ["the products' complex", "intermediate 2"], "is_a_saddle": true, "energy_kJ_per_mol": 75.1, "changing_bonds_ang": ["Si–O 1.82", "O–H 2.35"]}, {"between": ["the reactants' complex", "intermediate 5"], "is_a_saddle": true, "energy_kJ_per_mol": 75.8, "changing_bonds_ang": ["Si–O 1.87", "O–H 1.08", "O–H 1.39", "O–H 1.85"]}, {"between": ["intermediate 5", "intermediate 1"], "is_a_saddle": true, "energy_kJ_per_mol": 76.7, "changing_bonds_ang": ["Si–O 1.75", "Si–O 1.87", "O–H 1.07", "O–H 1.42"]}]}, "starts_in_the_search": 10267, "series": ["Si–OSiH₃, with F or OSiH₃ on the centre, in which what changes is the number of OSiH₃ groups on the centre", "Si(OSiH₃)–OSiH₃, with OH or F on the centre, in which what changes is the number of F groups on the centre", "Si(OSiH₃)F₂–OSiH₃ with each etchant"], "structures_ang": {"the separate cluster": ["F 0.261 2.665 0.626", "Si -0.542 1.388 0.104", "F -1.991 1.951 -0.260", "O 0.155 0.840 -1.214", "Si 0.895 -0.224 -2.245", "O -0.681 0.331 1.283", "Si -0.407 -1.057 2.145", "H 0.279 -0.064 -3.579", "H 0.693 -1.600 -1.737", "H 2.336 0.105 -2.293", "H 0.588 -1.880 1.422", "H 0.105 -0.674 3.479", "H -1.691 -1.781 2.269"], "the reactants' complex": ["F -3.132 0.138 1.327", "Si -1.610 0.235 0.849", "F -0.786 0.292 2.215", "O -1.437 1.590 0.034", "Si -0.686 2.655 -0.989", "O -1.245 -1.096 0.057", "Si -0.702 -1.971 -1.241", "O 1.601 0.455 0.286", "O 1.987 -1.537 1.637", "H -1.722 3.592 -1.477", "H 0.357 3.387 -0.238", "H -0.089 1.911 -2.118", "H -1.751 -2.948 -1.602", "H -0.436 -1.051 -2.368", "H 0.539 -2.669 -0.837", "H 2.031 -2.322 1.058", "H 1.218 -1.666 2.225", "H 1.975 1.229 0.742", "H 1.820 -0.625 1.006", "H 2.070 0.399 -0.565"], "saddle 1": ["F 0.978 1.560 0.913", "Si -0.033 0.930 -0.202", "F -0.954 2.226 -0.388", "O -0.677 -0.265 0.726", "Si -1.553 -1.685 0.410", "O 0.987 0.542 -1.380", "Si 2.589 0.458 -1.806", "O -0.169 -0.088 3.263", "O -1.519 0.135 -1.711", "H -1.432 -2.439 1.677", "H -2.969 -1.366 0.148", "H -0.921 -2.433 -0.692", "H 3.315 -0.375 -0.820", "H 3.159 1.825 -1.837", "H 2.647 -0.158 -3.148", "H 0.790 -0.190 3.432", "H -0.336 -0.118 2.250", "H -0.442 0.788 3.606", "H -1.127 0.007 -2.590", "H -2.334 0.646 -1.850"], "intermediate 1": ["F -0.621 -1.855 0.027", "Si -0.043 -0.520 0.800", "F -0.729 -0.882 2.211", "O -0.862 0.568 -0.144", "Si -0.790 2.250 -0.339", "O 1.537 -0.767 0.558", "Si 2.569 -1.790 -0.244", "O -2.552 -0.440 -1.792", "O 0.621 1.138 1.839", "H 0.602 2.665 -0.597", "H -1.362 2.922 0.844", "H -1.634 2.497 -1.527", "H 2.467 -3.150 0.331", "H 2.222 -1.819 -1.684", "H 3.934 -1.254 -0.055", "H -3.209 -0.987 -1.314", "H -1.852 -0.087 -1.118", "H -2.108 -1.012 -2.450", "H 0.223 1.340 2.704", "H 1.586 1.184 1.951"], "saddle 2": ["F -2.384 0.028 1.999", "Si -1.304 0.073 0.750", "F -2.406 0.736 -0.243", "O -0.215 1.013 1.477", "Si 1.120 1.984 1.445", "O -0.303 -0.281 -0.692", "Si -0.642 0.097 -2.321", "O 1.871 -1.215 -0.197", "O -1.159 -1.689 1.040", "H 0.717 3.338 1.885", "H 2.124 1.420 2.374", "H 1.670 2.037 0.070", "H -1.870 -0.610 -2.731", "H 0.540 -0.404 -3.051", "H -0.777 1.560 -2.460", "H 1.930 -2.146 -0.477", "H 2.586 -0.742 -0.661", "H 0.762 -0.740 -0.486", "H -1.582 -2.132 1.801", "H -0.679 -2.327 0.478"], "intermediate 2": ["F 1.040 -1.828 -0.571", "Si 0.362 -0.416 -0.926", "F 0.541 0.058 -2.449", "O -0.563 0.334 0.159", "Si -0.747 1.657 1.158", "O -1.190 -1.341 -1.451", "Si -2.772 -1.174 -0.757", "O 1.843 0.505 -0.470", "O 2.870 0.082 1.752", "H 0.243 1.577 2.253", "H -0.548 2.888 0.364", "H -2.125 1.586 1.687", "H -2.688 -1.553 0.662", "H -3.571 -2.131 -1.546", "H -3.208 0.217 -0.961", "H -1.089 -1.992 -2.172", "H 2.312 0.336 0.469", "H 2.535 0.635 -1.142", "H 3.743 -0.341 1.691", "H 3.013 0.904 2.251"], "intermediate 3": ["F 2.024 -0.576 0.545", "Si 0.987 0.040 -0.515", "F 1.643 0.551 -1.888", "O 0.836 -1.668 -1.294", "Si -0.587 -2.662 -1.329", "O -0.595 -0.049 -0.227", "Si -2.017 0.757 0.096", "O 1.140 1.698 0.167", "O 0.842 2.126 2.596", "H -1.006 -2.897 0.062", "H -0.106 -3.892 -1.985", "H -1.605 -1.964 -2.131", "H -1.924 1.380 1.434", "H -2.231 1.786 -0.945", "H -3.088 -0.260 0.063", "H 1.651 -2.048 -1.674", "H 1.860 2.269 -0.156", "H 1.018 1.870 1.212", "H 1.261 1.440 3.142", "H -0.102 2.099 2.827"], "saddle 3": ["F -0.771 0.401 2.139", "Si -0.897 0.344 0.530", "F -2.469 0.840 0.539", "O 0.993 0.084 0.593", "Si 1.899 -0.601 1.897", "O -1.083 -1.097 -0.170", "Si -2.243 -2.068 -0.856", "O -0.486 1.688 -0.466", "O 1.677 1.620 -1.576", "H 2.033 0.420 2.951", "H 1.148 -1.786 2.345", "H 3.194 -0.942 1.282", "H -2.890 -1.346 -1.975", "H -1.549 -3.274 -1.353", "H -3.250 -2.435 0.165", "H -1.201 2.241 -0.832", "H 1.508 0.323 -0.215", "H 0.448 1.779 -1.028", "H 1.664 1.433 -2.531", "H 2.276 2.375 -1.439"], "intermediate 4": ["F -0.955 -1.965 -1.559", "Si -0.963 -0.576 -0.739", "F -2.596 -0.347 -0.911", "O 0.955 -0.819 -0.561", "Si 1.813 -0.903 0.930", "O -0.936 -0.614 0.889", "Si -1.972 -0.485 2.182", "O -0.554 0.796 -1.600", "O 1.603 2.007 -1.748", "H 1.619 0.364 1.654", "H 1.352 -2.078 1.688", "H 3.215 -1.063 0.493", "H -1.135 -0.597 3.396", "H -2.656 0.827 2.146", "H -2.965 -1.582 2.136", "H -1.291 1.308 -1.974", "H 1.470 -0.926 -1.382", "H 0.668 1.495 -1.681", "H 1.554 2.682 -2.453", "H 1.772 2.477 -0.907"], "intermediate 5": ["F -1.055 1.993 1.494", "Si 0.068 0.969 0.951", "F 1.310 1.728 1.744", "O 0.657 1.143 -0.557", "Si 2.001 1.724 -1.342", "O -1.389 0.059 0.043", "Si -1.477 -0.237 -1.650", "O -0.667 -2.714 1.288", "O 0.233 -0.462 1.799", "H 2.126 3.180 -1.110", "H 3.208 1.022 -0.849", "H 1.795 1.445 -2.780", "H -1.522 1.049 -2.366", "H -0.330 -1.074 -2.039", "H -2.751 -0.972 -1.790", "H -0.186 -3.085 0.523", "H -2.145 -0.226 0.588", "H -0.521 -3.316 2.045", "H 0.915 -0.477 2.492", "H -0.269 -1.750 1.516"], "saddle 4": ["F 1.312 -0.256 1.931", "Si 0.221 0.406 0.921", "F -0.310 1.559 1.896", "O -0.769 -0.833 0.647", "Si -0.999 -2.456 0.926", "O -1.199 1.399 -0.471", "Si -2.478 0.596 -1.240", "O 3.779 0.451 -0.230", "O 1.312 0.868 -0.227", "H 0.159 -3.210 0.396", "H -1.140 -2.686 2.381", "H -2.238 -2.836 0.215", "H -3.127 1.600 -2.111", "H -3.436 0.088 -0.238", "H -1.896 -0.502 -2.034", "H 4.078 0.249 -1.138", "H -1.241 2.369 -0.415", "H 4.248 1.258 0.062", "H 0.982 1.300 -1.033", "H 2.743 0.637 -0.237"], "the products' complex": ["F 1.341 2.881 1.786", "Si 0.635 1.480 1.512", "F -0.342 1.270 2.750", "O -0.182 1.483 0.156", "Si -0.442 1.759 -1.464", "O -0.717 -1.618 -0.892", "Si -1.897 -1.625 0.309", "O 1.775 -1.464 -0.492", "O 1.746 0.297 1.459", "H -0.338 3.216 -1.701", "H -1.798 1.272 -1.783", "H 0.584 1.033 -2.240", "H -2.876 -0.545 0.058", "H -2.577 -2.939 0.333", "H -1.140 -1.389 1.553", "H -0.963 -1.792 -1.817", "H 0.762 -1.556 -0.702", "H 2.218 -1.089 -1.276", "H 1.856 -0.794 0.259", "H 2.357 0.120 2.194"], "saddle 5": ["F -0.736 -0.041 2.271", "Si -0.906 0.231 0.682", "F -2.511 0.581 0.854", "O 0.896 0.263 0.591", "Si 2.027 -0.243 1.785", "O -1.034 -1.021 -0.327", "Si -2.170 -1.925 -1.136", "O -0.792 1.845 -0.075", "O 1.704 1.063 -1.590", "H 1.969 0.704 2.912", "H 1.681 -1.619 2.184", "H 3.318 -0.177 1.074", "H -3.065 -2.587 -0.160", "H -2.953 -1.045 -2.032", "H -1.428 -2.933 -1.923", "H -1.598 2.339 -0.324", "H 1.315 0.536 -0.365", "H -0.009 2.204 -0.541", "H 1.680 0.409 -2.309", "H 2.611 1.414 -1.572"]}, "run_times": ["search by a learned potential (OrbMol-v2) plus a model of solvation, 2 runs (13 to 20 atoms): 125 to 1,044 s each on 16 vCPUs (AMD EPYC).", "convergence of saddles, with the descents to their ends, by B3LYP-D4 in C-PCM water, in PySCF, 9 runs (20 atoms): 223 to 1,333 s each on 8 vCPUs (AMD EPYC).", "relaxation of the lowest candidates by B3LYP-D4 in C-PCM water, in PySCF, 8 runs (20 atoms): 65 to 536 s each on 8 vCPUs (AMD EPYC, Intel Xeon).", "vibrations by B3LYP-D4 in C-PCM water, in PySCF, 13 runs (13 to 20 atoms): 110 to 499 s each on 16 vCPUs (AMD EPYC, Intel Xeon).", "def2-TZVPD single points in PySCF, in four functionals in SMD water, and in ωB97M-V also in C-PCM and a vacuum, 20 runs (3 to 20 atoms): 18 to 516 s each on 4 vCPUs (AMD EPYC, Intel Xeon).", "relaxation of the lowest candidates by B3LYP-D4 in C-PCM water, in PySCF, 5 runs (3 to 13 atoms): 15 to 294 s each on 4 vCPUs (AMD EPYC).", "search by a learned potential (OrbMol-v2) plus a model of solvation, 4 runs (3 to 10 atoms): 10 to 237 s each on 4 vCPUs (AMD EPYC, Intel Xeon).", "vibrations by B3LYP-D4 in C-PCM water, in PySCF, 4 runs (3 to 10 atoms): 7 to 150 s each on 4 vCPUs (AMD EPYC, Intel Xeon)."]}